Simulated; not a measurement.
{"formula": "Na3SbO4", "space_group": "P2/c", "property": "refractive index and optical absorption", "method": {"name": "r²SCAN by independent particles, moved to HSE06's gap, without excitons, local fields, phonons or spin–orbit coupling", "program": "dft", "known_error": "In our tests on 54 crystals with direct gaps over 1.2 eV, it missed the refractive index measured below the gap by 3% on average, while Abbe numbers were about a quarter too high, and absorption near the edge was often only half the measured."}, "notes": ["If p, d or f levels of Sb form a band edge, spin–orbit coupling mixes them, which can brighten a weak or forbidden transition, though not one that parity forbids, and can shrink the spread between polarisations.", "The remaining notes are on the crystal's structure and ground state.", "The gap in r²SCAN is typically 20 to 30% too narrow, by our tests."], "values": {"refractive_index_at_long_wavelengths": 1.72, "electronic_permittivity": 2.97, "refractive_index_at_589_nm": 1.75, "refractive_index_at_589_nm_by_polarisation": {"along a": 1.72, "along b": 1.76, "perpendicular to the ab plane": 1.78}, "birefringence_at_long_wavelengths": 0.049, "birefringence_at_589_nm": 0.054, "abbe_number": 35, "onset_of_direct_absorption_at_1_per_μm_eV": 4.52, "onset_above_band_gap_eV": 0.36, "onset_of_direct_absorption_at_10_per_μm_eV": 5.12, "direct_absorption_at_589_nm_per_μm": 0, "efficiency_of_an_ideal_solar_cell_0.5_μm_thick_by_direct_absorption_percent": 0.0}, "structure": {"cell": {"a": 5.772, "b": 6.566, "c": 5.427, "beta": 109.46}, "sites": [["Na", "2e", 0, 0.1018, 0.25], ["Na", "2e", 0, 0.6249, 0.25], ["Na", "2f", 0.5, 0.8851, 0.25], ["Sb", "2f", 0.5, 0.3684, 0.25], ["O", "4g", 0.2723, 0.1667, 0.0409], ["O", "4g", 0.3036, 0.4032, 0.5009]], "relaxed_in": "r²SCAN", "starting_structure": "a measured one from the Crystallography Open Database"}, "ground_state": {"method": "r²SCAN", "program": "dft", "energy_above_hull_meV_per_atom": 0, "magnetic_order": "none"}, "notes_on_the_results": {"notes": ["Every transition is moved up by 1.08 eV, which makes the least direct gap 4.15 eV, as in HSE06. That is also its band gap.", "The transition across r²SCAN's least direct gap, at Γ, is weak: its Kane energy 2|p|²/m is 0.48 eV, as a mean over polarisations. The first transition at that point whose mean Kane energy is 1 eV or more lies 0.40 eV higher.", "Direct absorption that is under 1 per μm, but can still matter in a thick piece, begins at the least direct gap of 4.15 eV.", "Some polarisation reaches 1 per μm at 4.20 eV, and at 4.56 eV all of them do, a spread of 0.37 eV. The first polarisation lies at 39° from c and the last along b, 90° apart.", "Up to 11 eV, the mean ε₂, smoothed, has peaks of 1.5 at 6.1 eV and 4.3 at 10.8 eV.", "The onsets share the error of HSE06's gap. In our tests on crystals other than halides to which it gave 4 to 6 eV, HSE06 missed 14 measured band gaps by 0.4 eV on average, nearly always too narrow, and 28 edges of absorption by as much, either way."]}, "run_times": {"this_property": ["HSE06 single point with band energies (16 atoms, 36 k-points, bands at 6 k-points): 18 s on 16 vCPUs (AMD EPYC).", "r²SCAN single point with independent-particle optics, 2 runs (16 atoms, 90 k-points): 13 s (1 k-point for the optics, 25 empty bands) and 11 min (45 empty bands) on 4 vCPUs.", "Together these used 48 vCPU-minutes."]}}